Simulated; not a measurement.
{"formula": "Pr3GeO5(PO4)", "space_group": "P2_1/c", "property": "effective masses", "method": {"name": "r²SCAN without spin–orbit coupling or phonons, as the bare bands' conductivity masses, averaged over each edge's carriers at 300 K", "program": "Our DFT code and BoltzTraP2 26.3.1"}, "notes": ["A carrier's mass is the harmonic mean over directions.", "The distance to the next band is the least at one k-point, among the states within 0.1 eV of the edge.", "A density-of-states mass gives the effective density of states at 300 K, and can lie under the conductivity mass where a band isn't parabolic.", "Real 4f levels, which are left out, can lie within the gap, and then take the place of a band edge.", "Coordinates of k are in the reciprocal axes of the conventional cell.", "The remaining notes are on the crystal's structure and ground state.", "Pr is calculated as trivalent, with its 4f electrons held in the core, so their moment and levels are left out. Its PAW file is pslibrary's, regenerated with an added f projector that was set by agreement with VASP.", "Pr's filled 4f level can really lie above the anions' bands, and narrow the gap greatly.", "The gap in r²SCAN is usually too narrow, unless a real 4f level lies inside it."], "caution": "Some of these results are doubtful; see the notes after them.", "values": {"electron_mass_mₑ": 1.0, "electron_masses_by_direction_mₑ": {"at 15° from [101]": 0.85, "along b": 0.96, "at 6° from [10−1]": 1.3}, "electron_density_of_states_mass_mₑ": 0.83, "effective_density_of_conduction_states_at_300_K_per_cm3": 1.9e+19, "conduction_bottom_at": "Γ", "distance_to_the_next_conduction_band_eV": 0.02, "hole_mass_mₑ": 9.8, "hole_masses_by_direction_mₑ": {"at 12° from [10−1]": 7.2, "at 8° from [101]": 9.1, "along b": 18}, "hole_density_of_states_mass_mₑ": 9.5, "effective_density_of_valence_states_at_300_K_per_cm3": 7.3e+20, "valence_top_at": "near k = (0.51, 0.05, −0.37)", "distance_to_the_next_valence_band_eV": 0.0}, "structure": {"cell": {"a": 7.088, "b": 12.533, "c": 9.818, "beta": 116.48}, "sites": [["Pr", "4e", 0.0358, 0.1335, 0.3691], ["Pr", "4e", 0.3625, 0.6105, 0.8749], ["Pr", "4e", 0.3864, 0.1293, 0.1433], ["Ge", "4e", 0.1937, 0.1036, 0.7345], ["P", "4e", 0.2245, 0.665, 0.525], ["O", "4e", -0.0001, 0.1613, 0.1058], ["O", "4e", 0.0623, 0.5748, 0.9145], ["O", "4e", 0.1668, 0.1749, 0.8762], ["O", "4e", 0.2491, 0.746, 0.6526], ["O", "4e", 0.2829, 0.5567, 0.6073], ["O", "4e", 0.291, 0.5264, 0.2785], ["O", "4e", 0.3124, 0.1733, 0.6351], ["O", "4e", 0.3698, 0.0788, 0.3756], ["O", "4e", 0.376, 0.7024, 0.4617]], "relaxed_in": "r²SCAN", "starting_structure": "a measured one from the Crystallography Open Database"}, "ground_state": {"method": "r²SCAN", "program": "our DFT code", "energy_above_hull_meV_per_atom": 0, "magnetic_order_without_4f_moments": "none"}, "notes_on_the_results": {"on_the_method": {"known_error": "We have no test on bands as narrow as its holes', whose masses depend strongly on the functional, and whose real carriers often hop as small polarons."}}, "run_times": {"this_property": ["Our DFT code, r²SCAN single point with band energies, 6 runs (56 atoms, 12 k-points): from 10 s (bands at 1 k-point) to 3.3 min (bands at 320 k-points) on 16 vCPUs (AMD EPYC), summing to 9.5 min.", "BoltzTraP2, band interpolation and Boltzmann transport (56 atoms, 23 bands, 314 irreducible k-points): 4 s on 4 vCPUs (AMD EPYC).", "Together these used 2.5 vCPU-hours."]}}